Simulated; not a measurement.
{"formula": "BaFeO4", "space_group": "Pnma", "property": "magnetic ground state among collinear orders", "method": {"name": "r²SCAN+U (U = 2.5 eV on Fe)", "program": "dft", "known_error": "On oxides and halides with a U in our tests, it told rightly whether a magnet has a net moment or is an antiferromagnet in 158 of 184, missed measured ordered moments by 0.3 μB on average, and gave an order to 10 of 11 that really have none. Its competing phases and elements may have used any of our builds. Put on one zero, their energies agreed within 0.13 meV per atom in nine of ten, but about one magnetic run in fifty ended in another state."}, "notes": ["The moments are spins alone, and a site's is that within a sphere whose radius is about 0.4 of its atom's shortest bond.", "A label such as O1 counts that element's sites, in the structure's order.", "In our tests on oxides, the gap in r²SCAN with a U missed measured ones by 0.5 eV on average, and was about as often too wide as too narrow."], "caution": "Some of these results are doubtful; see the notes after them.", "values": {"magnetic_order": "antiferromagnetic", "kind_of_order_is_decided_in_this_method": true, "net_moment_μB_per_formula_unit": 0.0, "site_moments_μB": {"Fe": [1.43, -1.43], "O1": [0.07, -0.07], "O2": [0.08, -0.08], "O3": [0.06, -0.06]}, "list_of_orders": [{"order": "the ground state's order (spins opposed in all of the Fe–Fe pairs at 4.09 Å, all at 4.63 Å and none at 7.32 Å)", "energy_meV_per_magnetic_atom": -5.2}, {"order": "spins opposed in all of the Fe–Fe pairs at 4.09 Å, none at 4.63 Å and none at 7.32 Å", "energy_meV_per_magnetic_atom": -4.7}, {"order": "spins opposed in all of the Fe–Fe pairs at 4.09 Å, half at 4.63 Å and all at 7.32 Å", "energy_meV_per_magnetic_atom": -4.5}, {"order": "spins opposed in half of the Fe–Fe pairs at 4.09 Å, none at 4.63 Å and none at 7.32 Å", "energy_meV_per_magnetic_atom": -4.0}, {"order": "parallel spins", "energy_meV_per_magnetic_atom": 0}]}, "structure": {"cell": {"a": 9.108, "b": 5.465, "c": 7.318}, "sites": [["Ba", "4c", 0.1822, 0.25, 0.1566], ["Fe", "4c", 0.0626, 0.25, 0.6929], ["O", "4c", 0.1933, 0.25, 0.54], ["O", "4c", 0.3971, 0.25, 0.89], ["O", "8d", 0.0843, 0.0079, 0.8244]], "relaxed_in": "r²SCAN+U (U = 2.5 eV on Fe)", "starting_structure": "a calculated one from the Materials Project"}, "ground_state": {"method": "r²SCAN+U", "program": "dft", "energy_above_hull_meV_per_atom": 122}, "notes_on_the_results": {"notes": ["By their coarse meshes of k-points, the list's energies can be several meV off.", "Spins are opposed in all of the Fe–Fe pairs at 4.09 Å and in all at 4.63 Å. The spins form (100) layers 1.1 to 3.4 Å apart, two up and two down.", "This is the lowest state found from 19 collinear starts. The list's distances and energies, per Fe, are from rougher runs with fewer k-points, on the structure relaxed from parallel spins. With the full k-points, and relaxed only where that promised a gain, this state lies 5.2 meV per Fe below parallel spins. Relaxing this order promised next to no gain, so its structure is the one to which the parallel start relaxed. The list leaves out further states, from −3.8 up.", "The electrons with a U may settle in several states, and this is the lowest that a search found in this cell."]}}